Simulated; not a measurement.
{"material": "amorphous Si₀.₉Sn₀.₁O₂ on monolayer MoSe₂", "family": "amorphous insulators on monolayer channels", "design": {"channel": "MoSe2", "host": "Si", "guest": "Sn", "share": 0.1, "nitrogen": 0}, "what": "one periodic stack of amorphous Si₀.₉Sn₀.₁O₂ and monolayer MoSe₂, with two interfaces", "formula": "Mo12Sn5H8O96Se24Si41", "method": "A stack is periodic, with one perfect trigonal prismatic sheet of 12 formula units between the two faces of a film of the insulator. The film was melted and quenched alone by the learned potential PET-MAD, with every mass set to 25 u, and four hydrogens on each face, which extra anions balance (two H₂O in an oxide). Restraints kept it within 21 Å, the anions apart, and each hydrogen on an anion near its face. That potential, with D3's dispersion, laid the sheet on the film and set the stack's height. Then r²SCAN+rVV10 relaxed its atoms for up to about eight steps at Γ, and r²SCAN at one other k-point lined up the sheet and the film's middle by the potentials at their atoms. The insulator's edges are medians over 6 cells of the glass alone, which PET-MAD quenched and r²SCAN relaxed. They are from PBE0 with 1/ε∞ of exact exchange, in one snapshot of PET-MAD's zero-point and 300 K vibrations. The sheet is cut from the 2H crystal, as r²SCAN+rVV10 relaxes that. Its edges are the free sheet's in HSE06, each moved as spin–orbit coupling moves r²SCAN's. The code is our DFT code, but for the crystal, the spin–orbit shifts and the glass's ε∞, which are VASP's.", "check_against_measurements": {"summary": "This method failed its check, against 20 barriers for holes by photoemission on MoS₂ and WS₂ of one or more layers. A change of insulator was 1.31 eV off (root mean square), where 0.5 was allowed and predicting no change gives 1.28. The values were 1.0 eV off, and the worst, one each of TiO₂ and ZnO, 2.5 eV. Three changes of channel on silica were 0.95 eV off, against 0.57. Six conduction edges by internal photoemission were from 0.4 eV too low to 1.4 eV too high. These figures are from before hydrogen was tethered to the anions in the melt. The channel's gap, which the barrier for electrons subtracts, is unchecked, as are the density, the permittivity and the bonds.", "properties": {}}, "caveats": ["The barriers rest on the dipoles of the film's faces, which the potential and the assumed amount of hydrogen set, and the standard errors leave that out. The potential feels no long-range field, and nothing keeps a film unpolarised. So a stack's barriers are for the film's middle, between faces whose own can differ by 2 eV. An insulator that is grown on a sheet may meet it quite differently, and its screening of the sheet's gap isn't included.", "A stack has a gap if r²SCAN gives it over 0.3 eV at its one k-point. The others are averaged in, and the mean is unsound if they are the majority.", "By our own rule, a cell is partly crystallised if its cations' strongest Bragg peak is over half a perfect crystal's. Glassy ones have 0.15 to 0.4 of it, and some lie between.", "The hybrid's gaps of these glasses can miss those of real films by about 2 eV either way. Silica's is 9.9 eV against a measured 8.9 (Afanas'ev and Stesmans, 2000).", "The quick quench leaves defects in some films, such as molecules of water, or silicon with under four anions."], "this_stack": {"electron_barrier_ev": null, "hole_barrier_ev": null, "r2scan_gap_at_one_k_point_ev": 0.051}, "mean_of_all_stacks": {"electron_barrier_ev": null, "hole_barrier_ev": null, "percent_with_a_gap": 43.75}, "partly_crystallised": false, "strongest_bragg_peak_of_the_cations": 0.178, "closest_pair_across_without_hydrogen": {"atoms": "Se–O", "angstrom": 2.58}, "hydrogens_on_no_anion": 0, "oxygens_with_two_or_more_hydrogens": 0, "silicons_with_under_four_anions": 0, "quench_ps": 14.1, "structure_from_learned_potential": {"lattice_angstrom": [[11.46, 0.0, 0.0], [-5.73, 9.924, 0.0], [0.0, 0.0, 28.662]], "sites_fractional": [["Mo", 0.1995, 0.6926, 0.0589], ["Se", 0.8664, 0.3585, 0.9999], ["Se", 0.868, 0.3589, 0.1159], ["Mo", 0.3669, 0.0262, 0.0586], ["Se", 0.0334, 0.692, 0.001], ["Se", 0.0328, 0.6925, 0.1164], ["Mo", 0.2021, 0.1943, 0.0576], ["Se", 0.8664, 0.8593, 0.0006], ["Se", 0.8675, 0.8604, 0.1163], ["Mo", 0.3675, 0.5269, 0.0587], ["Se", 0.0327, 0.1921, 0.9998], ["Se", 0.0361, 0.1941, 0.1141], ["Mo", 0.5325, 0.8596, 0.0596], ["Se", 0.2016, 0.5275, 0.0005], ["Se", 0.1991, 0.5251, 0.1161], ["Mo", 0.534, 0.3602, 0.0585], ["Se", 0.201, 0.0269, 0.0012], ["Se", 0.1996, 0.0265, 0.1161], ["Mo", 0.7001, 0.6929, 0.0589], ["Se", 0.3686, 0.3618, 0.0005], ["Se", 0.367, 0.3596, 0.1161], ["Mo", 0.8669, 0.0262, 0.0581], ["Se", 0.5341, 0.6953, 0.0017], ["Se", 0.5333, 0.6925, 0.117], ["Mo", 0.7007, 0.1926, 0.0582], ["Se", 0.3664, 0.8589, 0.0015], ["Se", 0.365, 0.8598, 0.1167], ["Mo", 0.8671, 0.5255, 0.0585], ["Se", 0.5337, 0.1926, 0.0006], ["Se", 0.5343, 0.1934, 0.1161], ["Mo", 0.0333, 0.859, 0.0584], ["Se", 0.7005, 0.5266, 0.0011], ["Se", 0.7006, 0.5258, 0.1162], ["Mo", 0.034, 0.3598, 0.0575], ["Se", 0.6998, 0.025, 0.0017], ["Se", 0.7006, 0.027, 0.1163], ["Si", 0.975, 0.396, 0.7502], ["O", 0.4484, 0.7475, 0.3111], ["O", 0.3159, 0.7332, 0.476], ["O", 0.6468, 0.7674, 0.3762], ["O", 0.1155, 0.1291, 0.343], ["Si", 0.6809, 0.3581, 0.7521], ["O", 0.4267, 0.9576, 0.7464], ["O", 0.4607, 0.1574, 0.5393], ["Si", 0.8296, 0.1137, 0.7723], ["O", 0.2143, 0.2236, 0.6347], ["Si", 0.0985, 0.2175, 0.6015], ["Si", 0.3359, 0.7224, 0.2728], ["O", 0.5008, 0.603, 0.8986], ["O", 0.6569, 0.3251, 0.697], ["Si", 0.0236, 0.9939, 0.311], ["O", 0.3814, 0.2759, 0.3339], ["O", 0.5617, 0.2239, 0.7781], ["O", 0.5746, 0.1492, 0.6279], ["O", 0.3473, 0.8402, 0.3863], ["O", 0.9959, 0.4535, 0.3408], ["O", 0.5189, 0.0251, 0.8315], ["O", 0.9369, 0.708, 0.4698], ["O", 0.3945, 0.1792, 0.6735], ["O", 0.9381, 0.7541, 0.5598], ["Si", 0.1549, 0.3517, 0.4399], ["O", 0.2438, 0.3422, 0.3971], ["Si", 0.5489, 0.2574, 0.6553], ["O", 0.822, 0.1196, 0.9186], ["O", 0.2515, 0.1212, 0.4842], ["O", 0.0874, 0.7728, 0.3945], ["O", 0.8216, 0.8831, 0.5892], ["O", 0.2876, 0.2488, 0.8974], ["O", 0.2055, 0.7231, 0.2945], ["O", 0.0821, 0.2057, 0.465], ["Si", 0.1708, 0.894, 0.8653], ["O", 0.8151, 0.9703, 0.7602], ["O", 0.5043, 0.2689, 0.4606], ["O", 0.0925, 0.8804, 0.9148], ["Si", 0.9593, 0.7526, 0.7917], ["O", 0.4761, 0.4006, 0.5402], ["O", 0.9752, 0.2656, 0.2842], ["Sn", 0.2065, 0.8502, 0.3411], ["Si", 0.1965, 0.5258, 0.5831], ["O", 0.95, 0.1263, 0.6239], ["O", 0.3994, 0.8276, 0.2289], ["Si", 0.0125, 0.1934, 0.2433], ["Si", 0.2647, 0.5957, 0.5058], ["O", 0.8089, 0.6909, 0.8164], ["Si", 0.6915, 0.1965, 0.3462], ["O", 0.698, 0.6455, 0.3072], ["O", 0.0527, 0.4932, 0.7064], ["O", 0.5483, 0.6177, 0.8091], ["Si", 0.5441, 0.0752, 0.7784], ["O", 0.3593, 0.0263, 0.3173], ["O", 0.328, 0.1028, 0.3991], ["O", 0.6487, 0.4751, 0.7675], ["Si", 0.3942, 0.8634, 0.4425], ["Sn", 0.0173, 0.8141, 0.7004], ["Si", 0.9305, 0.1652, 0.8788], ["Si", 0.2421, 0.28, 0.3471], ["O", 0.7081, 0.7153, 0.7359], ["O", 0.2957, 0.5112, 0.8446], ["Sn", 0.6094, 0.4559, 0.2879], ["O", 0.5717, 0.2312, 0.356], ["O", 0.2796, 0.5743, 0.2476], ["O", 0.873, 0.9035, 0.332], ["Si", 0.1491, 0.3857, 0.8315], ["O", 0.9352, 0.2395, 0.7402], ["O", 0.3428, 0.5949, 0.5542], ["Si", 0.4392, 0.846, 0.7143], ["Si", 0.3695, 0.1217, 0.4536], ["Si", 0.1656, 0.6338, 0.682], ["O", 0.7644, 0.2876, 0.2994], ["O", 0.833, 0.389, 0.7647], ["O", 0.0512, 0.3279, 0.8774], ["Si", 0.244, 0.1038, 0.6505], ["Si", 0.4514, 0.9028, 0.8677], ["O", 0.2081, 0.0408, 0.8435], ["O", 0.8772, 0.7433, 0.6511], ["O", 0.4278, 0.459, 0.2405], ["O", 0.4815, 0.9052, 0.6625], ["Si", 0.8077, 0.9864, 0.6235], ["Si", 0.0102, 0.8166, 0.5111], ["O", 0.5568, 0.8212, 0.7344], ["O", 0.5429, 0.9529, 0.9148], ["O", 0.5477, 0.8992, 0.4335], ["O", 0.1778, 0.2618, 0.8172], ["Sn", 0.3171, 0.9759, 0.5543], ["O", 0.0875, 0.8995, 0.3054], ["O", 0.0688, 0.7728, 0.832], ["Si", 0.9274, 0.3753, 0.2927], ["O", 0.2557, 0.4786, 0.4714], ["O", 0.0825, 0.4383, 0.7933], ["Si", 0.7627, 0.7527, 0.3508], ["Si", 0.935, 0.4062, 0.3933], ["O", 0.7602, 0.9134, 0.6737], ["O", 0.1295, 0.0069, 0.6854], ["O", 0.8632, 0.1418, 0.8269], ["Si", 0.5305, 0.3041, 0.5166], ["Si", 0.1079, 0.1086, 0.4994], ["O", 0.6847, 0.0959, 0.7594], ["O", 0.7975, 0.2611, 0.3888], ["Si", 0.5482, 0.9989, 0.6174], ["O", 0.6918, 0.0142, 0.6045], ["O", 0.4512, 0.7704, 0.8467], ["Si", 0.4508, 0.6287, 0.8476], ["O", 0.1604, 0.3112, 0.2238], ["O", 0.2037, 0.5984, 0.631], ["Sn", 0.545, 0.8601, 0.3657], ["O", 0.6889, 0.6211, 0.5854], ["O", 0.8277, 0.6899, 0.386], ["O", 0.0008, 0.9498, 0.4954], ["O", 0.3863, 0.9904, 0.4655], ["Si", 0.71, 0.855, 0.7253], ["O", 0.574, 0.3827, 0.623], ["O", 0.0142, 0.0608, 0.2613], ["O", 0.1247, 0.5501, 0.5358], ["Si", 0.9401, 0.6745, 0.4157], ["O", 0.9038, 0.5176, 0.4138], ["Si", 0.6768, 0.6226, 0.7823], ["O", 0.299, 0.875, 0.8778], ["O", 0.1098, 0.1571, 0.5515], ["O", 0.9533, 0.6582, 0.7485], ["Si", 0.8348, 0.751, 0.5988], ["O", 0.9005, 0.1489, 0.2022], ["O", 0.6405, 0.0411, 0.3374], ["O", 0.0404, 0.384, 0.4227], ["O", 0.6822, 0.402, 0.5382], ["O", 0.1654, 0.8525, 0.5163], ["O", 0.0054, 0.8912, 0.7637], ["O", 0.1279, 0.7471, 0.6711], ["O", 0.233, 0.015, 0.605], ["O", 0.2515, 0.388, 0.3087], ["O", 0.1255, 0.3674, 0.5933], ["O", 0.3015, 0.702, 0.7144], ["O", 0.4433, 0.9216, 0.575], ["Si", 0.6116, 0.4646, 0.5748], ["O", 0.9639, 0.4836, 0.2512], ["O", 0.0224, 0.0874, 0.8806], ["Si", 0.275, 0.4337, 0.2552], ["Si", 0.1744, 0.1584, 0.8576], ["Si", 0.4104, 0.1545, 0.3505], ["H", 0.4228, 0.9186, 0.2362], ["H", 0.0392, 0.5721, 0.2588], ["H", 0.8311, 0.0558, 0.2028], ["H", 0.4645, 0.5149, 0.2131], ["H", 0.6418, 0.0139, 0.9107], ["H", 0.3357, 0.3449, 0.8928], ["H", 0.033, 0.9172, 0.912], ["H", 0.5961, 0.6373, 0.9009]]}, "structure_after_r2scan": {"lattice_angstrom": [[11.46, 0.0, 0.0], [-5.73, 9.924, 0.0], [0.0, 0.0, 28.662]], "sites_fractional": [["Mo", 0.221, 0.689, 0.0591], ["Se", 0.8877, 0.3576, 0.9989], ["Se", 0.8884, 0.3565, 0.1155], ["Mo", 0.3904, 0.0257, 0.0583], ["Se", 0.0566, 0.6925, 0.0004], ["Se", 0.0547, 0.6922, 0.1164], ["Mo", 0.2231, 0.1904, 0.0571], ["Se", 0.8873, 0.8576, 0.0001], ["Se", 0.8886, 0.8598, 0.116], ["Mo", 0.3907, 0.5275, 0.0582], ["Se", 0.056, 0.1922, 0.9985], ["Se", 0.0588, 0.1931, 0.1145], ["Mo", 0.5509, 0.8584, 0.0592], ["Se", 0.223, 0.5256, 0.9997], ["Se", 0.2203, 0.5219, 0.1163], ["Mo", 0.5538, 0.3582, 0.0577], ["Se", 0.2238, 0.0246, 0.9999], ["Se", 0.2229, 0.0258, 0.1159], ["Mo", 0.7219, 0.6905, 0.0585], ["Se", 0.3892, 0.3604, 0.9997], ["Se", 0.388, 0.358, 0.1156], ["Mo", 0.891, 0.0279, 0.0575], ["Se", 0.5565, 0.6949, 0.0011], ["Se", 0.5554, 0.6924, 0.1169], ["Mo", 0.7223, 0.189, 0.057], ["Se", 0.3852, 0.8557, 0.0009], ["Se", 0.3857, 0.8577, 0.1172], ["Mo", 0.8908, 0.5259, 0.0581], ["Se", 0.555, 0.1913, 0.9994], ["Se", 0.557, 0.1925, 0.1156], ["Mo", 0.0541, 0.859, 0.0579], ["Se", 0.7227, 0.525, 0.0], ["Se", 0.7221, 0.5235, 0.116], ["Mo", 0.0541, 0.3577, 0.0571], ["Se", 0.7222, 0.0225, 0.0002], ["Se", 0.7219, 0.0249, 0.1157], ["Si", 0.9667, 0.3949, 0.7507], ["O", 0.447, 0.7443, 0.3141], ["O", 0.3122, 0.7351, 0.4778], ["O", 0.6509, 0.7726, 0.3777], ["O", 0.1142, 0.1304, 0.344], ["Si", 0.6729, 0.3584, 0.7508], ["O", 0.4191, 0.9604, 0.7463], ["O", 0.4435, 0.1563, 0.5392], ["Si", 0.8201, 0.1135, 0.774], ["O", 0.2069, 0.217, 0.6352], ["Si", 0.0953, 0.2136, 0.6005], ["Si", 0.3364, 0.7238, 0.2756], ["O", 0.4957, 0.6067, 0.8978], ["O", 0.6516, 0.3222, 0.696], ["Si", 0.0246, 0.9961, 0.3114], ["O", 0.3805, 0.2755, 0.3339], ["O", 0.5547, 0.2265, 0.7779], ["O", 0.5636, 0.1491, 0.6258], ["O", 0.3476, 0.8416, 0.3876], ["O", 0.9915, 0.4563, 0.3377], ["O", 0.5089, 0.027, 0.8317], ["O", 0.9301, 0.7083, 0.4696], ["O", 0.3885, 0.178, 0.675], ["O", 0.932, 0.76, 0.5595], ["Si", 0.1548, 0.3544, 0.44], ["O", 0.2471, 0.3401, 0.3992], ["Si", 0.5406, 0.2568, 0.6549], ["O", 0.8133, 0.1281, 0.9196], ["O", 0.2428, 0.1214, 0.4799], ["O", 0.0911, 0.7839, 0.3968], ["O", 0.8055, 0.8791, 0.5896], ["O", 0.2756, 0.247, 0.8984], ["O", 0.2061, 0.7251, 0.2967], ["O", 0.0759, 0.2111, 0.4666], ["Si", 0.1593, 0.894, 0.8654], ["O", 0.8035, 0.968, 0.7635], ["O", 0.4998, 0.2675, 0.4604], ["O", 0.0796, 0.8787, 0.9147], ["Si", 0.9464, 0.7485, 0.7918], ["O", 0.4693, 0.4014, 0.5392], ["O", 0.9734, 0.2613, 0.2844], ["Sn", 0.2085, 0.8543, 0.3425], ["Si", 0.1955, 0.5237, 0.5838], ["O", 0.945, 0.1246, 0.6218], ["O", 0.4038, 0.8313, 0.2325], ["Si", 0.017, 0.195, 0.2432], ["Si", 0.2628, 0.5975, 0.5071], ["O", 0.7962, 0.6854, 0.8154], ["Si", 0.6914, 0.1969, 0.3459], ["O", 0.693, 0.6467, 0.3076], ["O", 0.0456, 0.4909, 0.707], ["O", 0.5366, 0.6154, 0.8081], ["Si", 0.5356, 0.0771, 0.7786], ["O", 0.3622, 0.0272, 0.3165], ["O", 0.3287, 0.0991, 0.3979], ["O", 0.6396, 0.4761, 0.7644], ["Si", 0.3926, 0.8643, 0.4441], ["Sn", 0.0092, 0.8099, 0.6976], ["Si", 0.9229, 0.1693, 0.8799], ["Si", 0.2423, 0.2803, 0.3484], ["O", 0.6986, 0.7168, 0.7353], ["O", 0.2869, 0.512, 0.8453], ["Sn", 0.6083, 0.4574, 0.2889], ["O", 0.5731, 0.2342, 0.3553], ["O", 0.2787, 0.5762, 0.2496], ["O", 0.8724, 0.9049, 0.3306], ["Si", 0.1402, 0.3872, 0.8324], ["O", 0.927, 0.238, 0.7417], ["O", 0.3418, 0.5948, 0.5549], ["Si", 0.4304, 0.8485, 0.714], ["Si", 0.3649, 0.1202, 0.4531], ["Si", 0.1585, 0.63, 0.6819], ["O", 0.7613, 0.2812, 0.2977], ["O", 0.826, 0.3927, 0.7643], ["O", 0.0439, 0.3306, 0.8787], ["Si", 0.2387, 0.1, 0.6519], ["Si", 0.4404, 0.903, 0.8673], ["O", 0.1943, 0.04, 0.8435], ["O", 0.8663, 0.7419, 0.6504], ["O", 0.43, 0.4637, 0.2433], ["O", 0.4689, 0.9058, 0.6619], ["Si", 0.8006, 0.9875, 0.6238], ["Si", 0.0026, 0.8192, 0.5103], ["O", 0.5488, 0.824, 0.7334], ["O", 0.5311, 0.9522, 0.9146], ["O", 0.5456, 0.8981, 0.4356], ["O", 0.1656, 0.2614, 0.8179], ["Sn", 0.3085, 0.9738, 0.555], ["O", 0.0897, 0.9025, 0.3065], ["O", 0.057, 0.7734, 0.8316], ["Si", 0.9241, 0.3708, 0.2909], ["O", 0.2529, 0.4823, 0.4715], ["O", 0.0717, 0.4387, 0.7946], ["Si", 0.7631, 0.7554, 0.3506], ["Si", 0.9377, 0.4111, 0.3911], ["O", 0.761, 0.9223, 0.6755], ["O", 0.126, 0.0037, 0.688], ["O", 0.8524, 0.1446, 0.8286], ["Si", 0.5217, 0.3025, 0.5164], ["Si", 0.1024, 0.1092, 0.4981], ["O", 0.6766, 0.0974, 0.76], ["O", 0.7991, 0.2666, 0.3877], ["Si", 0.5393, 0.999, 0.6169], ["O", 0.6847, 0.0168, 0.6062], ["O", 0.4421, 0.7717, 0.846], ["Si", 0.442, 0.6299, 0.8472], ["O", 0.1652, 0.3146, 0.2251], ["O", 0.2032, 0.5919, 0.6329], ["Sn", 0.5443, 0.8599, 0.3679], ["O", 0.682, 0.6186, 0.584], ["O", 0.831, 0.6923, 0.3842], ["O", 0.9925, 0.951, 0.4935], ["O", 0.3833, 0.991, 0.4664], ["Si", 0.7025, 0.8582, 0.7258], ["O", 0.5618, 0.382, 0.6233], ["O", 0.0197, 0.0631, 0.2612], ["O", 0.1235, 0.5518, 0.5375], ["Si", 0.942, 0.6795, 0.4155], ["O", 0.9119, 0.5248, 0.4128], ["Si", 0.6645, 0.621, 0.7808], ["O", 0.2876, 0.8747, 0.8775], ["O", 0.1107, 0.1514, 0.5515], ["O", 0.948, 0.6584, 0.748], ["Si", 0.8245, 0.7502, 0.5978], ["O", 0.911, 0.1529, 0.2001], ["O", 0.6388, 0.0404, 0.3394], ["O", 0.0456, 0.3877, 0.4182], ["O", 0.6723, 0.3961, 0.5393], ["O", 0.1582, 0.8565, 0.5158], ["O", 0.9873, 0.8817, 0.7609], ["O", 0.1128, 0.7363, 0.6681], ["O", 0.2269, 0.0047, 0.6084], ["O", 0.2507, 0.3899, 0.3108], ["O", 0.1256, 0.3642, 0.5916], ["O", 0.2913, 0.7057, 0.7154], ["O", 0.438, 0.9216, 0.5735], ["Si", 0.6025, 0.4615, 0.5745], ["O", 0.96, 0.4735, 0.2474], ["O", 0.0105, 0.0881, 0.8815], ["Si", 0.2761, 0.4367, 0.2574], ["Si", 0.1627, 0.1586, 0.8584], ["Si", 0.4118, 0.155, 0.3497], ["H", 0.4233, 0.9209, 0.2402], ["H", 0.0339, 0.5631, 0.2541], ["H", 0.8245, 0.0745, 0.2055], ["H", 0.4689, 0.5229, 0.2168], ["H", 0.6287, 0.0155, 0.9107], ["H", 0.3228, 0.3435, 0.895], ["H", 0.0199, 0.9152, 0.9117], ["H", 0.5891, 0.6311, 0.8976]]}, "definitions": "The barrier for holes is the channel's valence edge less the insulator's, and that for electrons is the insulator's conduction edge less the channel's. By our own rule, the glass's valence edge passes over one filled level for every 20 anions, which in oxides usually puts it 0.2 to 0.7 eV under the highest, and with nitrogen can put it further. Its conduction edge passes over up to as many empty levels that are spread over fewer than ten atoms.", "notes_on_the_results": {"why_null": "Most of this design's stacks have no gap, so charge can cross their interfaces and pin the line-up. The mean barriers are left null, as are those of each stack with no gap."}, "run_times": ["r²SCAN and HSE06 on the channel in our DFT code, 2 runs (3 to 12 atoms): 10 to 58 s each on 16 vCPUs (AMD EPYC).", "melt, quench and vibrations of the glass with PET-MAD, 6 runs (117 atoms): 1,488 to 1,783 s each on 4 vCPUs (Intel Xeon).", "r²SCAN relaxation of the glass in our DFT code, 6 runs (117 atoms): 205 to 580 s each on 16 vCPUs (AMD EPYC, Intel Xeon).", "levels of the glass in our DFT code, once with HSE06 and twice with dielectric-dependent PBE0, 6 runs (117 atoms): 222 to 464 s each on 16 vCPUs (AMD EPYC).", "melt and quench of the film with PET-MAD, 16 runs (150 atoms): 1,483 to 2,950 s each on 4 vCPUs (AMD EPYC, Intel Xeon).", "relaxation of the sheet on the film with PET-MAD and D3, 16 runs (186 atoms): 388 to 868 s each on 4 vCPUs (AMD EPYC, Intel Xeon).", "r²SCAN+rVV10 relaxation of the stack in our DFT code, 16 runs (186 atoms): 90 to 1,015 s each on 16 vCPUs (AMD EPYC, Intel Xeon)."]}